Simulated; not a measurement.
{"material": "amorphous Ti₂Y₂O₇ on Si", "family": "amorphous insulators on silicon, germanium and other cubic channels", "design": {"channel": "Si", "host": "Ti", "guest": "Y", "share": 0.5, "nitrogen": 0}, "what": "one periodic stack of amorphous Ti₂Y₂O₇ and Si(001), with two interfaces", "formula": "Ti20Y20O86Si88", "method": "A stack is periodic, with two abrupt interfaces on Si(001), and has no native oxide, interlayer, hydrogen or fixed charge. The insulator has just enough extra anions to take the electrons of the faces' cut bonds. The insulator was melted and quenched between the faces by the learned potential PET-MAD, with every mass set to 25 u, under restraints that keep the channel whole, its back bonds free of anions, the anions apart and the film unpolarised. Then r²SCAN relaxed it for up to about eight steps at one k-point, with the channel's inner planes held, and lined up the two sides by the potentials at their atoms. The insulator's edges are medians over 6 cells of the glass alone, which PET-MAD quenched and r²SCAN relaxed. They are from PBE0 with 1/ε∞ of exact exchange, in one snapshot of PET-MAD's zero-point and 300 K vibrations. The channel's edges are HSE06's at r²SCAN's lattice, with the valence edge raised as spin–orbit coupling raises r²SCAN's. The code is our DFT code, but for the channel's lattice and spin–orbit shift and the glass's ε∞, which are VASP's.", "check_against_measurements": {"summary": "This method failed its check, against internal photoemission from one group on 12 channels and photoemission from seven groups on silicon. Between channels, a change in the insulator's conduction edge over the channel's valence edge was 0.68 eV off (root mean square), where 0.5 was allowed and predicting no change gives 0.70. A change of insulator was 0.69 eV off for electrons, against 0.64, and 0.87 for holes, against 0.92. Without silica, both were about twice as far off as predicting no change. Against internal photoemission, the conduction edges of insulators other than silica lay 0.5 eV too low on silicon, on average, and 0.5 eV too high on germanium. Barriers for holes were 0.7 eV too high on average, and Al₂O₃'s and HfO₂'s on silicon 0.9 to 2.3 eV too high. Nine of the alloy channels weren't compared, SiGe among them. The channel's gap, which the barrier for electrons subtracts, is unchecked, as are the density, the permittivity and the bonds.", "properties": {}}, "caveats": ["The potential feels no long-range field, and it sets where the ions near the interface end up, and so the interface's dipole. Melting eight pairs again in r²SCAN moved their mean barriers by up to 0.7 eV, and the standard errors leave that out.", "A stack has a gap if r²SCAN gives it over 0.3 eV at its one k-point. The others are averaged in, and the mean is unsound if they are the majority.", "By our own rule, a cell is partly crystallised if its cations' strongest Bragg peak is over half a perfect crystal's. Glassy ones have 0.15 to 0.4 of it, and some lie between.", "The hybrid's gaps of these glasses can miss those of real films by about 2 eV either way. Silica's is 9.9 eV against a measured 8.9 (Afanas'ev and Stesmans, 2000)."], "against_photoemission": "This very pair wasn't compared. In the check's TiO₂ on Si, the barrier for holes is 1.13 eV above one group's measured value. In the check's Y₂O₃ on Si, the insulator's conduction edge over the channel's valence edge is 0.13 eV below the median of 2 series of measurements (whose values span 0.4 eV), and the barrier for holes is 0.14 eV below the median of 2 series of measurements (whose values span 0.8 eV). This design may miss by another amount.", "this_stack": {"electron_barrier_ev": 0.767, "hole_barrier_ev": 3.337, "r2scan_gap_at_one_k_point_ev": 0.516}, "mean_of_all_stacks": {"electron_barrier_ev": 0.731, "hole_barrier_ev": 3.373, "percent_with_a_gap": 100.0}, "partly_crystallised": false, "strongest_bragg_peak_of_the_cations": 0.416, "mean_atom_of_the_channel_faces": {"bonds_to_insulator_anions": 2.0, "bonds_to_insulator_cations": 0.0, "bonds_along_the_face": 0.0, "share_with_under_four_bonds": 0.0}, "largest_force_left_ev_angstrom": 0.144, "quench_ps": 14.1, "structure_from_learned_potential": {"lattice_angstrom": [[10.88, 0.0, 0.0], [0.0, 10.88, 0.0], [0.0, 0.0, 30.558]], "sites_fractional": [["Si", 0.015, 0.0133, 0.4441], ["Si", 0.2221, 0.2312, 0.4412], ["Si", 0.9718, 0.4747, 0.4421], ["Si", 0.2635, 0.7701, 0.4506], ["Si", 0.4695, 0.9754, 0.4407], ["Si", 0.7702, 0.2651, 0.4497], ["Si", 0.5161, 0.5155, 0.453], ["Si", 0.7164, 0.7324, 0.4491], ["Si", 0.1131, 0.3697, 0.3976], ["Si", 0.3654, 0.1215, 0.3986], ["Si", 0.1249, 0.8706, 0.4015], ["Si", 0.3706, 0.6206, 0.4064], ["Si", 0.6214, 0.3724, 0.406], ["Si", 0.8701, 0.1232, 0.4022], ["Si", 0.6155, 0.8668, 0.3998], ["Si", 0.8636, 0.6259, 0.4032], ["Si", 0.9925, 0.2432, 0.3545], ["Si", 0.2446, 0.9953, 0.3548], ["Si", 0.9955, 0.7467, 0.358], ["Si", 0.2481, 0.4988, 0.3581], ["Si", 0.4989, 0.2497, 0.3581], ["Si", 0.7457, 0.996, 0.3576], ["Si", 0.4923, 0.7412, 0.3565], ["Si", 0.7441, 0.497, 0.3577], ["Si", 0.125, 0.125, 0.3115], ["Si", 0.375, 0.375, 0.3115], ["Si", 0.125, 0.625, 0.3115], ["Si", 0.375, 0.875, 0.3115], ["Si", 0.625, 0.125, 0.3115], ["Si", 0.875, 0.375, 0.3115], ["Si", 0.625, 0.625, 0.3115], ["Si", 0.875, 0.875, 0.3115], ["Si", 0.0, 0.0, 0.267], ["Si", 0.25, 0.25, 0.267], ["Si", 0.0, 0.5, 0.267], ["Si", 0.25, 0.75, 0.267], ["Si", 0.5, 0.0, 0.267], ["Si", 0.75, 0.25, 0.267], ["Si", 0.5, 0.5, 0.267], ["Si", 0.75, 0.75, 0.267], ["Si", 0.125, 0.375, 0.2225], ["Si", 0.375, 0.125, 0.2225], ["Si", 0.125, 0.875, 0.2225], ["Si", 0.375, 0.625, 0.2225], ["Si", 0.625, 0.375, 0.2225], ["Si", 0.875, 0.125, 0.2225], ["Si", 0.625, 0.875, 0.2225], ["Si", 0.875, 0.625, 0.2225], ["Si", 0.0, 0.25, 0.178], ["Si", 0.25, 0.0, 0.178], ["Si", 0.0, 0.75, 0.178], ["Si", 0.25, 0.5, 0.178], ["Si", 0.5, 0.25, 0.178], ["Si", 0.75, 0.0, 0.178], ["Si", 0.5, 0.75, 0.178], ["Si", 0.75, 0.5, 0.178], ["Si", 0.125, 0.125, 0.1335], ["Si", 0.375, 0.375, 0.1335], ["Si", 0.125, 0.625, 0.1335], ["Si", 0.375, 0.875, 0.1335], ["Si", 0.625, 0.125, 0.1335], ["Si", 0.875, 0.375, 0.1335], ["Si", 0.625, 0.625, 0.1335], ["Si", 0.875, 0.875, 0.1335], ["Si", 0.0042, 0.9969, 0.0875], ["Si", 0.2515, 0.2468, 0.0874], ["Si", 0.0049, 0.5015, 0.0887], ["Si", 0.2483, 0.7495, 0.0867], ["Si", 0.5026, 0.9988, 0.0869], ["Si", 0.7461, 0.2477, 0.09], ["Si", 0.4984, 0.5064, 0.0889], ["Si", 0.7523, 0.7445, 0.0874], ["Si", 0.1314, 0.3797, 0.0438], ["Si", 0.3778, 0.1231, 0.0405], ["Si", 0.1306, 0.8761, 0.0387], ["Si", 0.3716, 0.6234, 0.0412], ["Si", 0.6264, 0.3806, 0.047], ["Si", 0.8668, 0.1174, 0.0464], ["Si", 0.6229, 0.8642, 0.0422], ["Si", 0.8847, 0.6238, 0.0416], ["Si", 0.9827, 0.2614, 0.0087], ["Si", 0.2805, 0.9768, 0.9922], ["Si", 0.9874, 0.7676, 0.9937], ["Si", 0.2717, 0.4816, 0.993], ["Si", 0.4842, 0.2807, 0.002], ["Si", 0.7696, 0.967, 0.9997], ["Si", 0.4805, 0.7598, 0.9948], ["Si", 0.7816, 0.4678, 0.0021], ["O", 0.8733, 0.3719, 0.4607], ["O", 0.2096, 0.458, 0.6467], ["O", 0.4807, 0.5654, 0.6529], ["O", 0.4237, 0.4013, 0.5913], ["O", 0.0534, 0.1773, 0.9748], ["Ti", 0.6233, 0.0982, 0.527], ["O", 0.9736, 0.9412, 0.5824], ["O", 0.5066, 0.9698, 0.555], ["O", 0.5334, 0.0247, 0.7262], ["O", 0.3314, 0.7998, 0.7521], ["O", 0.2346, 0.0993, 0.8583], ["Ti", 0.0742, 0.5037, 0.6862], ["O", 0.9719, 0.9619, 0.4917], ["O", 0.9071, 0.4629, 0.8199], ["Ti", 0.6004, 0.3445, 0.5976], ["O", 0.736, 0.9996, 0.5635], ["Y", 0.3249, 0.6377, 0.606], ["Ti", 0.364, 0.3665, 0.6558], ["Y", 0.0813, 0.3301, 0.5951], ["O", 0.5806, 0.4794, 0.8737], ["Ti", 0.3403, 0.3817, 0.5324], ["O", 0.39, 0.4027, 0.7148], ["O", 0.7057, 0.1617, 0.8007], ["O", 0.5404, 0.7918, 0.8167], ["O", 0.6342, 0.4148, 0.7827], ["O", 0.5165, 0.1036, 0.8864], ["O", 0.0224, 0.6443, 0.6644], ["O", 0.7503, 0.7671, 0.5877], ["Ti", 0.3813, 0.7534, 0.8075], ["Y", 0.6301, 0.6052, 0.8136], ["O", 0.5304, 0.6925, 0.9505], ["O", 0.9535, 0.17, 0.7292], ["Y", 0.8853, 0.5926, 0.608], ["Ti", 0.1159, 0.8736, 0.6124], ["O", 0.743, 0.2046, 0.8839], ["O", 0.9602, 0.1893, 0.5613], ["Y", 0.4586, 0.8583, 0.695], ["O", 0.7377, 0.8743, 0.7372], ["O", 0.973, 0.4022, 0.7248], ["Ti", 0.0481, 0.1468, 0.7783], ["O", 0.7369, 0.5907, 0.6722], ["O", 0.2012, 0.726, 0.4958], ["O", 0.7458, 0.2987, 0.7049], ["Y", 0.9843, 0.6415, 0.7936], ["Y", 0.8189, 0.3291, 0.7761], ["O", 0.8731, 0.8662, 0.9813], ["O", 0.0261, 0.7343, 0.9439], ["O", 0.1565, 0.5654, 0.7351], ["O", 0.0665, 0.9049, 0.668], ["O", 0.9455, 0.0184, 0.7932], ["Y", 0.0942, 0.146, 0.9094], ["Ti", 0.0962, 0.6177, 0.5309], ["Ti", 0.8435, 0.0821, 0.8424], ["Ti", 0.6428, 0.1322, 0.9225], ["O", 0.9963, 0.7303, 0.8561], ["Y", 0.1647, 0.7657, 0.7109], ["O", 0.2268, 0.5462, 0.949], ["O", 0.1469, 0.5265, 0.8302], ["O", 0.719, 0.685, 0.8812], ["Ti", 0.7187, 0.7119, 0.7195], ["O", 0.5069, 0.7352, 0.589], ["O", 0.0133, 0.4975, 0.5663], ["Ti", 0.6302, 0.5884, 0.9161], ["O", 0.1479, 0.722, 0.5864], ["O", 0.7513, 0.9447, 0.8462], ["O", 0.1937, 0.0714, 0.7644], ["Ti", 0.8471, 0.841, 0.5436], ["O", 0.5463, 0.0501, 0.4774], ["O", 0.9447, 0.0264, 0.8875], ["O", 0.4003, 0.2729, 0.8062], ["Ti", 0.5973, 0.8903, 0.5953], ["Y", 0.8704, 0.8308, 0.8951], ["Y", 0.0929, 0.0698, 0.5357], ["O", 0.2946, 0.7826, 0.8611], ["O", 0.2842, 0.3085, 0.48], ["Y", 0.9173, 0.9552, 0.7183], ["O", 0.5475, 0.3161, 0.6546], ["Y", 0.3763, 0.1037, 0.5925], ["O", 0.6215, 0.7911, 0.6599], ["O", 0.8805, 0.3601, 0.9892], ["O", 0.9471, 0.7114, 0.5429], ["Y", 0.6318, 0.127, 0.6775], ["O", 0.3684, 0.8776, 0.4611], ["O", 0.5708, 0.2337, 0.962], ["O", 0.2975, 0.7895, 0.6546], ["O", 0.8025, 0.0342, 0.6579], ["O", 0.7276, 0.2021, 0.4957], ["O", 0.1236, 0.1221, 0.4616], ["O", 0.7593, 0.8068, 0.4927], ["O", 0.4088, 0.5889, 0.8054], ["Y", 0.1551, 0.6496, 0.8924], ["O", 0.7313, 0.2259, 0.6083], ["Y", 0.5885, 0.4573, 0.7111], ["O", 0.6804, 0.494, 0.595], ["Ti", 0.906, 0.2923, 0.6836], ["O", 0.7911, 0.6336, 0.7664], ["O", 0.9798, 0.1899, 0.6421], ["Y", 0.6128, 0.9734, 0.7903], ["O", 0.4134, 0.0026, 0.8138], ["O", 0.2458, 0.511, 0.5468], ["O", 0.2419, 0.0227, 0.9432], ["O", 0.9482, 0.2292, 0.8232], ["O", 0.9514, 0.4204, 0.6448], ["Ti", 0.6087, 0.6419, 0.6279], ["Ti", 0.0495, 0.3797, 0.8381], ["O", 0.5314, 0.2174, 0.5567], ["Y", 0.3639, 0.9663, 0.8864], ["O", 0.0758, 0.3403, 0.8924], ["Ti", 0.8596, 0.1089, 0.6051], ["O", 0.2167, 0.9837, 0.585], ["O", 0.6195, 0.623, 0.4634], ["O", 0.3876, 0.8721, 0.9764], ["O", 0.57, 0.6613, 0.7362], ["O", 0.2394, 0.2371, 0.5588], ["O", 0.518, 0.9982, 0.6362], ["O", 0.7287, 0.5173, 0.9558], ["O", 0.0031, 0.7948, 0.7478], ["O", 0.0471, 0.5397, 0.481], ["Ti", 0.3066, 0.1288, 0.8054], ["O", 0.1549, 0.2904, 0.7965], ["Y", 0.2892, 0.4427, 0.7787], ["Y", 0.5763, 0.2892, 0.8396], ["O", 0.4666, 0.4597, 0.4992], ["O", 0.3163, 0.2162, 0.6495], ["O", 0.3786, 0.3754, 0.983], ["O", 0.711, 0.001, 0.9518]]}, "structure_after_r2scan": {"lattice_angstrom": [[10.88, 0.0, 0.0], [0.0, 10.88, 0.0], [0.0, 0.0, 30.558]], "sites_fractional": [["Si", 0.0187, 0.0169, 0.4451], ["Si", 0.2254, 0.2345, 0.441], ["Si", 0.9775, 0.4786, 0.4418], ["Si", 0.2711, 0.776, 0.4499], ["Si", 0.4739, 0.9813, 0.4408], ["Si", 0.7785, 0.2704, 0.4484], ["Si", 0.5233, 0.5196, 0.452], ["Si", 0.7209, 0.7345, 0.4483], ["Si", 0.1172, 0.3728, 0.3976], ["Si", 0.3688, 0.1252, 0.3987], ["Si", 0.1271, 0.8732, 0.4024], ["Si", 0.3751, 0.624, 0.4068], ["Si", 0.6262, 0.3751, 0.4059], ["Si", 0.8744, 0.1248, 0.4023], ["Si", 0.6187, 0.8704, 0.4004], ["Si", 0.8675, 0.6283, 0.4032], ["Si", 0.9959, 0.2455, 0.3545], ["Si", 0.2466, 0.9978, 0.3551], ["Si", 0.9981, 0.7489, 0.3578], ["Si", 0.2516, 0.5016, 0.3579], ["Si", 0.5018, 0.2523, 0.3578], ["Si", 0.7481, 0.9981, 0.3575], ["Si", 0.4952, 0.7443, 0.3566], ["Si", 0.7473, 0.4992, 0.3574], ["Si", 0.125, 0.125, 0.3115], ["Si", 0.375, 0.375, 0.3115], ["Si", 0.125, 0.625, 0.3115], ["Si", 0.375, 0.875, 0.3115], ["Si", 0.625, 0.125, 0.3115], ["Si", 0.875, 0.375, 0.3115], ["Si", 0.625, 0.625, 0.3115], ["Si", 0.875, 0.875, 0.3115], ["Si", 0.0, 0.0, 0.267], ["Si", 0.25, 0.25, 0.267], ["Si", 0.0, 0.5, 0.267], ["Si", 0.25, 0.75, 0.267], ["Si", 0.5, 0.0, 0.267], ["Si", 0.75, 0.25, 0.267], ["Si", 0.5, 0.5, 0.267], ["Si", 0.75, 0.75, 0.267], ["Si", 0.125, 0.375, 0.2225], ["Si", 0.375, 0.125, 0.2225], ["Si", 0.125, 0.875, 0.2225], ["Si", 0.375, 0.625, 0.2225], ["Si", 0.625, 0.375, 0.2225], ["Si", 0.875, 0.125, 0.2225], ["Si", 0.625, 0.875, 0.2225], ["Si", 0.875, 0.625, 0.2225], ["Si", 0.0, 0.25, 0.178], ["Si", 0.25, 0.0, 0.178], ["Si", 0.0, 0.75, 0.178], ["Si", 0.25, 0.5, 0.178], ["Si", 0.5, 0.25, 0.178], ["Si", 0.75, 0.0, 0.178], ["Si", 0.5, 0.75, 0.178], ["Si", 0.75, 0.5, 0.178], ["Si", 0.125, 0.125, 0.1335], ["Si", 0.375, 0.375, 0.1335], ["Si", 0.125, 0.625, 0.1335], ["Si", 0.375, 0.875, 0.1335], ["Si", 0.625, 0.125, 0.1335], ["Si", 0.875, 0.375, 0.1335], ["Si", 0.625, 0.625, 0.1335], ["Si", 0.875, 0.875, 0.1335], ["Si", 0.0037, 0.9981, 0.088], ["Si", 0.2515, 0.2483, 0.0871], ["Si", 0.0057, 0.5015, 0.0887], ["Si", 0.2484, 0.7509, 0.0869], ["Si", 0.5023, 0.9999, 0.087], ["Si", 0.7462, 0.2482, 0.0902], ["Si", 0.499, 0.5065, 0.0893], ["Si", 0.7527, 0.7451, 0.0876], ["Si", 0.1325, 0.3821, 0.0432], ["Si", 0.3807, 0.1268, 0.0401], ["Si", 0.1323, 0.8804, 0.0389], ["Si", 0.3744, 0.6266, 0.0421], ["Si", 0.6287, 0.3836, 0.0471], ["Si", 0.8688, 0.1201, 0.0468], ["Si", 0.6247, 0.8671, 0.0425], ["Si", 0.8866, 0.6264, 0.0419], ["Si", 0.9827, 0.2645, 0.0088], ["Si", 0.2833, 0.9809, 0.9927], ["Si", 0.9895, 0.772, 0.9949], ["Si", 0.2751, 0.4872, 0.9942], ["Si", 0.487, 0.2863, 0.002], ["Si", 0.7719, 0.9708, 0.0008], ["Si", 0.4826, 0.7634, 0.9957], ["Si", 0.7842, 0.4714, 0.0027], ["O", 0.8807, 0.376, 0.4616], ["O", 0.2252, 0.4648, 0.6475], ["O", 0.4976, 0.5763, 0.6532], ["O", 0.4371, 0.4088, 0.592], ["O", 0.0497, 0.1817, 0.9731], ["Ti", 0.634, 0.1039, 0.5261], ["O", 0.9901, 0.9493, 0.5827], ["O", 0.5239, 0.9755, 0.5559], ["O", 0.5499, 0.0333, 0.7263], ["O", 0.3469, 0.8118, 0.7521], ["O", 0.2482, 0.1122, 0.8583], ["Ti", 0.0895, 0.5136, 0.6865], ["O", 0.9765, 0.9679, 0.4938], ["O", 0.9226, 0.475, 0.8199], ["Ti", 0.6122, 0.3547, 0.597], ["O", 0.7529, 0.0109, 0.5633], ["Y", 0.3394, 0.6469, 0.6059], ["Ti", 0.3805, 0.3731, 0.6561], ["Y", 0.0947, 0.3423, 0.5948], ["O", 0.592, 0.4915, 0.873], ["Ti", 0.3498, 0.3848, 0.5318], ["O", 0.4079, 0.413, 0.7153], ["O", 0.7207, 0.1739, 0.8008], ["O", 0.5545, 0.8042, 0.816], ["O", 0.6507, 0.4277, 0.783], ["O", 0.5285, 0.1097, 0.8865], ["O", 0.0379, 0.6557, 0.6657], ["O", 0.7667, 0.7788, 0.586], ["Ti", 0.3955, 0.7649, 0.8076], ["Y", 0.6444, 0.6186, 0.8142], ["O", 0.5334, 0.6977, 0.9508], ["O", 0.9673, 0.1846, 0.7309], ["Y", 0.9034, 0.6087, 0.6083], ["Ti", 0.1285, 0.882, 0.612], ["O", 0.7531, 0.214, 0.8844], ["O", 0.9761, 0.198, 0.5623], ["Y", 0.4777, 0.8653, 0.695], ["O", 0.7567, 0.8871, 0.7368], ["O", 0.9894, 0.4139, 0.725], ["Ti", 0.0629, 0.1602, 0.78], ["O", 0.7543, 0.6038, 0.6724], ["O", 0.2109, 0.7306, 0.4958], ["O", 0.7612, 0.3118, 0.7054], ["Y", 0.0006, 0.6553, 0.7945], ["Y", 0.8349, 0.3402, 0.7763], ["O", 0.8745, 0.8697, 0.9816], ["O", 0.0311, 0.7415, 0.9447], ["O", 0.1738, 0.5765, 0.7353], ["O", 0.084, 0.9153, 0.6683], ["O", 0.9601, 0.0314, 0.7942], ["Y", 0.1048, 0.1585, 0.9095], ["Ti", 0.1079, 0.6228, 0.5293], ["Ti", 0.8562, 0.0933, 0.8436], ["Ti", 0.6519, 0.1428, 0.9234], ["O", 0.0078, 0.743, 0.8569], ["Y", 0.1815, 0.7754, 0.7106], ["O", 0.2339, 0.5557, 0.9501], ["O", 0.1616, 0.5416, 0.8309], ["O", 0.7279, 0.6974, 0.8825], ["Ti", 0.7375, 0.7245, 0.7198], ["O", 0.5225, 0.7428, 0.5894], ["O", 0.0225, 0.5077, 0.5669], ["Ti", 0.638, 0.5988, 0.9167], ["O", 0.1592, 0.7285, 0.5878], ["O", 0.7649, 0.9553, 0.8461], ["O", 0.2082, 0.0866, 0.7649], ["Ti", 0.8636, 0.8527, 0.5394], ["O", 0.5453, 0.06, 0.4784], ["O", 0.9552, 0.0369, 0.8884], ["O", 0.4148, 0.2849, 0.8068], ["Ti", 0.6179, 0.8965, 0.5955], ["Y", 0.8807, 0.8409, 0.8967], ["Y", 0.1077, 0.0775, 0.5363], ["O", 0.3082, 0.7939, 0.8606], ["O", 0.2837, 0.3101, 0.4816], ["Y", 0.9368, 0.9692, 0.7192], ["O", 0.5647, 0.3274, 0.6547], ["Y", 0.3921, 0.1079, 0.5932], ["O", 0.6407, 0.802, 0.6586], ["O", 0.8796, 0.3618, 0.9888], ["O", 0.9626, 0.7229, 0.5407], ["Y", 0.6468, 0.1375, 0.6776], ["O", 0.3726, 0.8851, 0.4622], ["O", 0.5738, 0.2467, 0.9604], ["O", 0.3171, 0.7949, 0.6551], ["O", 0.8207, 0.049, 0.6589], ["O", 0.7368, 0.2057, 0.4946], ["O", 0.1275, 0.1243, 0.4621], ["O", 0.7696, 0.8117, 0.4911], ["O", 0.4251, 0.601, 0.8051], ["Y", 0.166, 0.6611, 0.8944], ["O", 0.7467, 0.2362, 0.6084], ["Y", 0.605, 0.4697, 0.7111], ["O", 0.6936, 0.5032, 0.5955], ["Ti", 0.9213, 0.3034, 0.6835], ["O", 0.8067, 0.6473, 0.7673], ["O", 0.9969, 0.2029, 0.6427], ["Y", 0.6272, 0.986, 0.7906], ["O", 0.4274, 0.0137, 0.8141], ["O", 0.2548, 0.514, 0.5472], ["O", 0.2476, 0.029, 0.9431], ["O", 0.9636, 0.2408, 0.8254], ["O", 0.9664, 0.434, 0.6454], ["Ti", 0.625, 0.6498, 0.6272], ["Ti", 0.0656, 0.394, 0.8388], ["O", 0.5458, 0.2233, 0.5577], ["Y", 0.3739, 0.9759, 0.8872], ["O", 0.0937, 0.3546, 0.8929], ["Ti", 0.872, 0.1202, 0.6048], ["O", 0.233, 0.9889, 0.5847], ["O", 0.6248, 0.627, 0.4649], ["O", 0.389, 0.875, 0.977], ["O", 0.5873, 0.676, 0.7356], ["O", 0.2535, 0.242, 0.561], ["O", 0.5366, 0.0079, 0.6365], ["O", 0.7338, 0.5247, 0.9562], ["O", 0.0217, 0.8081, 0.7487], ["O", 0.0545, 0.5427, 0.481], ["Ti", 0.3225, 0.1397, 0.8059], ["O", 0.167, 0.3078, 0.7963], ["Y", 0.3047, 0.4552, 0.7787], ["Y", 0.5909, 0.3019, 0.8401], ["O", 0.4732, 0.4606, 0.4982], ["O", 0.338, 0.2212, 0.6514], ["O", 0.3806, 0.3801, 0.9832], ["O", 0.7147, 0.0096, 0.9528]]}, "definitions": "The barrier for holes is the channel's valence edge less the insulator's, and that for electrons is the insulator's conduction edge less the channel's. By our own rule, the glass's valence edge passes over one filled level for every 20 anions, which in oxides usually puts it 0.2 to 0.7 eV under the highest, and with nitrogen can put it further. Its conduction edge passes over up to as many empty levels that are spread over fewer than ten atoms.", "run_times": ["r²SCAN and HSE06 on the channel's crystal in our DFT code (8 atoms): 26 s on 16 vCPUs (Intel Xeon).", "melt, quench and vibrations of the glass with PET-MAD, 6 runs (99 atoms): 2,020 to 2,360 s each on 4 vCPUs (AMD EPYC).", "r²SCAN relaxation of the glass in our DFT code, 6 runs (99 atoms): 101 to 805 s each on 16 vCPUs (AMD EPYC, Intel Xeon).", "levels of the glass in our DFT code, once with HSE06 and twice with dielectric-dependent PBE0, 6 runs (99 atoms): 215 to 1,195 s each on 16 vCPUs (AMD EPYC, Intel Xeon).", "melt and quench of the insulator on the channel with PET-MAD, 10 runs (214 atoms): 1,303 to 2,255 s each on 16 vCPUs (AMD EPYC).", "r²SCAN relaxation of the stack in our DFT code, 10 runs (214 atoms): 120 to 254 s each on 16 vCPUs (AMD EPYC, Intel Xeon)."]}